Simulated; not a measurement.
{"material": "rutile TiO₂ with 2 Al for Ti and 2 Cl for O in 8 formula units, in the lowest arrangement found, stress-free", "wanted": "its permittivity, soft modes and gap, as a capacitor's dielectric", "series": ["rutile TiO₂ with 2 Al for Ti in 8 formula units, made neutral, in the lowest arrangement found, stress-free: what makes it neutral changes", "rutile TiO₂ with n times 1 Al for Ti and 1 Cl for O, in the lowest arrangement found, stress-free: the share changes", "rutile TiO₂ with 2 M for Ti and 2 Cl for O in 8 formula units, in the lowest arrangement found, stress-free: M changes"], "method": "Plane-wave PAW DFT in VASP 6.6.1 (a patched build, r10 and r13), at 0 K and without spin, in a neutral periodic cell, Ti₆Al₂O₁₄Cl₂. It has a cutoff of 600 eV, mostly the GW potentials, a correction for Pulay stress, and 16 k-points, moved a quarter of a step off Γ. The learned potential PET-MAD relaxed all 96 distinct arrangements of the added and missing atoms. It then searched for distortions from 222 shaken starts, and PBEsol relaxed its lowest 6 minima and went on from the lowest. The arrangements had two searches, of which the second and longer favoured symmetric ones, and replaced the first only if PBEsol put it 3 meV per formula unit lower. Each functional relaxed the atoms and the lattice itself, and went on downhill wherever a vibration at Γ was unstable, alone or with a strain, whose stiffness was taken from the learned potential. So only distortions with this cell's period were tried. Force constants are by central differences: along all 69 directions in PBEsol, and along the soft and polar ones (8 in r²SCAN+rVV10 and 8 in the LDA) in the others, with PBEsol's between the rest. Optical permittivities and Born charges are by perturbation theory, which VASP doesn't have for meta-GGAs. So each permittivity that is labelled r²SCAN+rVV10 has that functional's structure and forces, but PBEsol's optical part and Born charges on that structure. For fields of 1 MV/cm, the atoms are relaxed at fixed strain under the field's forces on their zero-field Born charges, with the symmetry that the field leaves. Gaps are on a finer mesh through Γ. A hybrid's is for the r²SCAN+rVV10 structure, as PBEsol's gap there plus the hybrid's change from it on a coarse mesh. The dielectric-dependent hybrid is PBE0 with its share of exact exchange set to 1 over PBEsol's mean optical permittivity there.", "definitions": "Permittivities are relative and at fixed strain, for one domain with classical ions at 0 K, and have no part from moving walls, hopping defects or carriers. a, b and c are the conventional axes of the ideal rutile structure, as this cell deforms them. Where it shears them, values along a, b and c are along the three perpendicular directions that lie nearest to them. A mean is a third of the trace. A numerical range is for every force constant being 0.1 eV/Å² stiffer or softer, and a permittivity is given as over a value where a direction that carries a dipole is too flat to resolve. The permittivity between two fields is the change in electric displacement over the change in field, each applied to the relaxed cell. An axis's soft mode is the lowest transverse vibration that gives at least a tenth of the ions' permittivity along it, or else the one that gives most. Where several give about a tenth, a slight change in the forces can change which that is. A negative frequency is an imaginary one. A polar distortion is one that allows a polarisation which the ions on their ideal sites wouldn't, and may be only a dopant's off-centring. Shifts are from the nearest ideal sites, less the anions' mean shift. Their polarisation has no part from the electrons, and includes that of the atoms that move around a dopant or vacancy, which isn't ferroelectricity. Space groups hold within 0.012 Å, and coordinations are Hoppe's effective ones. A cell's framework is the bonds of the cations on Ti's sites, up to 1.3 times each one's mean length. The cell counts as its phase while it keeps most of the ideal framework's bonds, gains few others, and keeps roughly its shape, so it may be tilted, distorted, or rebuilt around a dopant.", "known_errors": ["Against measurements, where the first method is judged by marks that were set beforehand. In these checks alone, a cell with any polar distortion counts as having a 1/ε of 0, since none of the measured crystals is ferroelectric.", "1/ε of rutile, anatase, SnO₂ and GeO₂ at room temperature, in r²SCAN+rVV10, PBEsol and the LDA: 7 values are off by a mean 27%, 31% and 21%, or with signs −23%, −31% and −19% (mark 20%). That misses.", "1/ε of rutile, titanates and BaZrO₃ under 50 K, in r²SCAN+rVV10, PBEsol and the LDA: 6 values are off by a mean 32%, 49% and 31%, or with signs −27%, −49% and −2.7% (mark 20%). That misses.", "1/ε between undoped oxides or their axes, in r²SCAN+rVV10, PBEsol and the LDA: 20 changes are off by 23%, 24% and 26% of their mean size (mark 50%); the sign is right in 20, 20 and 20 of 20 (mark 80%). That passes. Scored again afterwards, with each polar cell's own permittivity: 20 changes are off by 24%, 26% and 26% of their mean size; the sign is right in 20, 19 and 20 of 20.", "1/ε with doping or alloying, in rutile, perovskites and MgO, where Al in rutile has only a sign, in r²SCAN+rVV10, PBEsol and the LDA: 7 changes are off by 132%, 122% and 136% of their mean size (mark 50%); the sign is right in 8, 5 and 7 of 10 (mark 80%). That misses. Scored again afterwards, with each polar cell's own permittivity: 7 changes are off by 62%, 72% and 63% of their mean size; the sign is right in 8, 6 and 7 of 10.", "SrTiO₃'s permittivity between ±1 MV/cm at room temperature, from a fit that is probably extrapolated, and which of two directions in rutile a field lowers more, in r²SCAN+rVV10, PBEsol and the LDA: 1 value is off by 39%, 54% and 17%, or with signs 39%, 54% and 17% (mark 30%); the sign is right in 1, 1 and 1 of 1 (mark 100%). That misses.", "Undoped oxides' soft modes at room temperature, in r²SCAN+rVV10, PBEsol and the LDA: 11 values are off by a mean 17%, 27% and 15%, or with signs −14%, −27% and −9% (mark 15%). That misses.", "Undoped oxides' lattice constants at room temperature, in r²SCAN+rVV10, PBEsol and the LDA: 12 values are off by a mean 0.2%, 0.3% and 1.2%, or with signs −0.2%, −0.3% and −1.2% (mark 0.5%). That passes.", "Undoped oxides' optical permittivity, which for the first method is PBEsol's on its structure, in r²SCAN+rVV10, PBEsol and the LDA: 7 values are off by a mean 15%, 16% and 15%, or with signs 15%, 16% and 15% (mark 10%). That misses.", "Undoped oxides' gaps, mostly optical ones, in HSE06, the dielectric-dependent hybrid, r²SCAN+rVV10, PBEsol and the LDA: 18 values are off by a mean 8%, 6%, 29%, 42% and 40%, or with signs −2.6%, 3.0%, −29%, −42% and −40% (mark 10%); 11 changes are off by 38%, 20%, 38%, 48% and 43% of their mean size (mark 50%); the sign is right in 10, 11, 10, 9 and 10 of 11 (mark 80%). That passes.", "Undoped rutile TiO₂ is much too soft here. Its permittivity in r²SCAN+rVV10 is about 270 along a and 440 along c, against a measured 90 and 167 at room temperature, and 115 and 251 at 4 K (Samara and Peercy). So it probably turns polar too readily with strain or dopants. In PBEsol even the stress-free crystal distorts, by its vibration at (½, ½, ¼), which the real one doesn't.", "A ferroelectric cell's permittivity is that of one frozen domain. So a dopant or strain that makes it more polar can lower it here, and yet raise it at room temperature, by bringing the Curie point nearer. No such permittivity has a check against measurements.", "A finer k-mesh moved a soft mode's force constant by up to 0.1 eV/Å² in rutile, anatase and SrTiO₃, which is about 3% of a permittivity of 100, and 30% of one of 1,000. Equivalent axes can differ by as much. Four cases were repeated whole on finer meshes, which moved their gaps by under 1%.", "In the first 63 repeats in Quantum ESPRESSO, with other potentials, PBEsol's 1/ε differed by a median 3%. Soft crystals differed more: KTaO₃'s permittivity was about 330 here and 2,500 there, and BaO's 109 and 75.", "A doped cell is one arrangement, and not an average over them. So the arrangement, and the cell's shape, can decide the sign of a change, and of a trend with the share.", "The learned potential slightly favours polar forms. Of the first 135 cells that were searched again from another seed, two ended lower, by 1 and 4 meV per formula unit. "], "doubts": ["Some of these results are doubtful; see the notes after them."], "static_permittivity_along_a_b_c": {"r²SCAN+rVV10": [25.9, 25.9, 42.9], "PBEsol": [28.2, 28.2, 44.9], "LDA": [26.5, 26.5, 43.2]}, "mean_static_permittivity": {"r²SCAN+rVV10": 31.5, "PBEsol": 33.8, "LDA": 32.1}, "principal_static_permittivities": {"r²SCAN+rVV10": [18.5, 33.2, 42.9], "PBEsol": [18.9, 37.6, 44.9], "LDA": [19.0, 34.1, 43.2]}, "optical_permittivity_along_a_b_c": {"PBEsol on the r²SCAN+rVV10 structure": [5.32, 5.32, 6.5], "PBEsol": [5.26, 5.26, 6.45], "LDA": [5.42, 5.42, 6.61]}, "along c (the most polarisable axis in PBEsol)": {"static_permittivity's_numerical_range": {"r²SCAN+rVV10": [42.3, 43.5], "PBEsol": [44.3, 45.6], "LDA": [42.7, 43.8]}, "permittivity_between_fields_of_±1_MV_per_cm": {"r²SCAN+rVV10": 42.7, "PBEsol": 44.7, "LDA": 43.1}, "polarisation_gained_in_each_field_uC_per_cm2": {"r²SCAN+rVV10": [3.68, 3.71], "PBEsol": [3.85, 3.89], "LDA": [3.71, 3.74]}, "energy_stored_in_each_field_J_per_cm3": {"r²SCAN+rVV10": [1.83, 1.84], "PBEsol": [1.91, 1.94], "LDA": [1.85, 1.87]}}, "soft_mode_along_a_b_c_per_cm": {"r²SCAN+rVV10": [284, 284, 165], "PBEsol": [270, 270, 161], "LDA": [98, 98, 167]}, "its_share_of_the_ions'_permittivity": {"r²SCAN+rVV10": [0.14, 0.14, 0.24], "PBEsol": [0.14, 0.14, 0.22], "LDA": [0.13, 0.13, 0.2]}, "the_cell's_lowest_and_highest_optical_vibration_per_cm": {"PBEsol": [96, 822]}, "gap_eV": {"r²SCAN+rVV10": 2.66, "PBEsol": 2.28, "LDA": 2.2, "HSE06": 3.86, "dielectric-dependent hybrid": 3.9}, "dielectric-dependent_hybrid's_share_of_exact_exchange": 0.175, "space_group": {"r²SCAN+rVV10": "Cm, whose arrangement is itself polar", "PBEsol": "Cm, whose arrangement is itself polar", "LDA": "Cm, whose arrangement is itself polar"}, "a_b_c_A": {"r²SCAN+rVV10": [4.807, 4.807, 2.958], "PBEsol": [4.832, 4.832, 2.947], "LDA": [4.756, 4.756, 2.933]}, "angles_deg": {"r²SCAN+rVV10": [90.2, 90.2, 81.7], "PBEsol": [90.2, 90.2, 81.4], "LDA": [90.1, 90.1, 82.1]}, "volume_per_formula_unit_A3": {"r²SCAN+rVV10": 33.82, "PBEsol": 34.02, "LDA": 32.86}, "mean_polar_shift_of_Ti_along_a_b_c_A": {"r²SCAN+rVV10": [0.073, 0.073, 0.049], "PBEsol": [0.073, 0.073, 0.047], "LDA": [0.069, 0.069, 0.049]}, "polarisation_of_the_ions'_shifts_by_formal_charges_uC_per_cm2": {"r²SCAN+rVV10": 23.4, "PBEsol": 23.4, "LDA": 22.9}, "what_explains_them_in_r²SCAN+rVV10": {"by_element": {"Ti": {"mean_bond_A": 1.917, "shortest_bond_A": 1.75, "coordination": 4.9, "largest_shift_A": 0.52, "mean_PBEsol_born_charge_along_a_b_c_e": [4.82, 4.82, 6.46]}, "Al": {"mean_bond_A": 1.901, "shortest_bond_A": 1.812, "coordination": 4.8, "largest_shift_A": 0.36, "mean_PBEsol_born_charge_along_a_b_c_e": [3.72, 3.72, 3.55]}, "O": {"largest_shift_A": 0.29, "mean_PBEsol_born_charge_along_a_b_c_e": [-2.41, -2.41, -3.1]}, "Cl": {"largest_shift_A": 0.09, "mean_PBEsol_born_charge_along_a_b_c_e": [-1.28, -1.28, -1.21]}}, "framework's_bonds": {"ideal": 48, "lost": 4, "new": 0}, "valence_edge": {"over_the_mean_potential_at_the_oxygen_cores_eV": 122.7, "elements'_shares": {"O": 0.79, "Cl": 0.19}}, "conduction_edge": {"over_the_mean_potential_at_the_oxygen_cores_eV": 125.36, "elements'_shares": {"Ti": 0.9, "O": 0.09}}}, "changes": {"from": "rutile TiO₂, stress-free", "1000 over the mean static permittivity": {"r²SCAN+rVV10": 28.6, "PBEsol": 27.5, "LDA": 27.0, "methods_agree_on_the_sign": "yes"}, "the permittivity between fields of ±1 MV/cm along the most polarisable axis": {"r²SCAN+rVV10": -261.3, "PBEsol": -370.3, "LDA": -228.9, "methods_agree_on_the_sign": "yes"}, "the gap, in eV": {"r²SCAN+rVV10": 0.45, "PBEsol": 0.41, "LDA": 0.36, "HSE06": 0.46, "dielectric-dependent hybrid": 0.9, "methods_agree_on_the_sign": "yes"}}, "r²SCAN+rVV10_structure": {"cell_A": [[5.142, 5.143, -0.017], [4.447, -4.447, 0.0], [-4.784, -0.337, -5.907]], "fractional_positions": {"Ti": "0.3840 0.8606 0.7213; 0.1350 0.6167 0.2334; 0.1875 0.2537 0.5073; 0.9358 0.9941 0.9882; 0.8156 0.7522 0.5044; 0.5677 0.5020 0.0040", "Al": "0.8965 0.3828 0.7656; 0.6693 0.1267 0.2535", "O": "0.3741 0.1832 0.7534; 0.3741 0.5702 0.7534; 0.0685 0.7574 0.5148; 0.4187 0.7424 0.4849; 0.0897 0.3201 0.2525; 0.0897 0.9325 0.2525; 0.1717 0.5016 0.0031; 0.8706 0.0717 0.7499; 0.8706 0.6782 0.7499; 0.9401 0.2583 0.5165; 0.6597 0.4276 0.2522; 0.6809 0.9958 0.9916; 0.6597 0.8245 0.2522; 0.8060 0.4938 0.9876", "Cl": "0.5399 0.2481 0.4962; 0.2944 0.0059 0.0117"}}, "notes_on_the_results": {"doubts": ["In r²SCAN+rVV10, PBEsol and the LDA the cell is polar, so its permittivity may be a frozen ferroelectric's, and far from that at room temperature."]}, "run_times": ["a search with the learned potential PET-MAD, 4 runs (24 atoms): 140 to 211 s each on 16 vCPUs (AMD EPYC, Intel Xeon).", "a search with the learned potential PET-MAD, 4 runs (24 atoms): 208 to 359 s each on 32 vCPUs (AMD EPYC).", "PBEsol relaxation in VASP, 33 runs (24 atoms): 62 to 490 s each on 16 vCPUs (AMD EPYC, Intel Xeon).", "PBEsol forces on displaced atoms in VASP, 11 runs (24 atoms): 529 to 1,408 s each on 16 vCPUs (AMD EPYC, Intel Xeon).", "r²SCAN+rVV10 relaxation in VASP, 14 runs (24 atoms): 239 to 1,322 s each on 16 vCPUs (AMD EPYC, Intel Xeon).", "PBEsol permittivity and Born charges by perturbation theory in VASP, 3 runs (24 atoms): 521 to 1,216 s each on 16 vCPUs (AMD EPYC, Intel Xeon).", "r²SCAN+rVV10 forces on displaced atoms in VASP, 8 runs (24 atoms): 698 to 1,206 s each on 16 vCPUs (AMD EPYC).", "LDA relaxation in VASP, 12 runs (24 atoms): 97 to 678 s each on 16 vCPUs (AMD EPYC, Intel Xeon).", "LDA forces on displaced atoms in VASP, 5 runs (24 atoms): 149 to 803 s each on 16 vCPUs (AMD EPYC).", "r²SCAN+rVV10 relaxation under constant forces in VASP, 2 runs (24 atoms): 907 to 1,349 s each on 16 vCPUs (AMD EPYC, Intel Xeon).", "r²SCAN+rVV10 levels on a fine mesh in VASP (24 atoms): 372 s on 16 vCPUs (Intel Xeon).", "PBEsol relaxation under constant forces in VASP, 2 runs (24 atoms): 318 to 369 s each on 16 vCPUs (AMD EPYC).", "PBEsol levels on a fine mesh in VASP, 6 runs (24 atoms): 197 to 312 s each on 16 vCPUs (AMD EPYC, Intel Xeon).", "LDA permittivity and Born charges by perturbation theory in VASP (24 atoms): 939 s on 16 vCPUs (AMD EPYC).", "LDA relaxation under constant forces in VASP, 2 runs (24 atoms): 151 to 276 s each on 16 vCPUs (AMD EPYC, Intel Xeon).", "LDA levels on a fine mesh in VASP (24 atoms): 161 s on 16 vCPUs (Intel Xeon).", "HSE06 single point in VASP, 5 runs (24 atoms): 368 to 893 s each on 32 vCPUs (AMD EPYC, Intel Xeon).", "dielectric-dependent hybrid single point in VASP (24 atoms): 506 s on 32 vCPUs (AMD EPYC)."]}